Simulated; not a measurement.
{"formula": "Pu2TcIn", "space_group": "P4/mmm", "property": "plasma frequency and Fermi velocity", "method": {"name": "r²SCAN", "program": "The DFT code and BoltzTraP2 26.3.1", "known_error": "In our tests on 28 metals, its plasma frequencies missed the measured ones by 13% in the median and were mostly too high, most of all in the magnets Fe and FeSn, at 1.7 and 2.6 times the measured."}, "notes": ["BoltzTraP2 interpolated the bands from 1848 irreducible k-points. The sums over the Fermi surface are at 300 K, without spin–orbit coupling. The plasma frequency is Drude's, unscreened. All electrons are taken to have one mean free path λ, which isn't calculated. Correlations that make electrons heavier are left out.", "In reality an actinide's 5f bands are much changed by spin–orbit coupling and by correlation, which are left out, so these figures are only a rough guide wherever those bands reach the Fermi level.", "These are the figures of the magnetic order that is given, and can change much with that order.", "The remaining notes are on the crystal's structure and ground state.", "A partly filled 5f shell has several states in r²SCAN, and a calculation can end in one that is up to 0.1 eV per atom above the lowest, with another gap and another ranking of the magnetic orders. In our tests, r²SCAN's volumes for metals with moments on plutonium ran from 6% too small to 10% too large.", "The ground state's moments on plutonium are the spins alone, without the orbital moments that spin–orbit coupling brings. The real moments on plutonium, and their order, may be quite different, and in many such metals they vanish.", "DFT can miss strong correlation in the 5f bands of plutonium, so the real states at the Fermi level may be quite different.", "r²SCAN can give a metal moments that are too large, or that the real one lacks, and can choose the wrong order."], "values": {"plasma_frequency_eV": 3.46, "rms_fermi_velocity_1e5_m_per_s": 3.04, "resistivity_times_mean_free_path_1e-16_ohm_m2": 14.0, "lowest_plasma_frequency_eV": 1.45, "highest_plasma_frequency_eV": 4.11, "resistivity_times_mean_free_path_along_best_axis_1e-16_ohm_m2": 10.1, "resistivity_times_mean_free_path_along_worst_axis_1e-16_ohm_m2": 65.2}, "structure": {"cell": {"a": 3.196, "c": 8.917}, "sites": [["Pu", "2g", 0, 0, 0.2113], ["Tc", "1c", 0.5, 0.5, 0], ["In", "1d", 0.5, 0.5, 0.5]], "relaxed_in": "r²SCAN", "starting_structure": "a calculated one from the Open Quantum Materials Database"}, "ground_state": {"method": "r²SCAN", "program": "dft", "energy_above_hull_meV_per_atom": 77, "magnetic_order": "antiferromagnetic"}, "notes_on_the_results": {"notes": ["The plasma frequency is 4.11 eV in the ab plane and 1.45 along c, with a root mean square of 3.46. On their own k-mesh, these sums have 1.13 states per eV and atom at the Fermi level.", "The resistivity times λ is 10.1 × 10⁻¹⁶ Ω m² in the ab plane and 65.2 along c, with a harmonic mean of 14.0."]}, "run_times": {"this_property": ["r²SCAN single point with band energies, 12 runs (8 atoms, 1,156 k-points, spin-polarised): from 50 s (bands at 308 k-points) to 7.1 min (bands at 616 k-points) on 16 vCPUs, summing to 26 min.", "BoltzTraP2, band interpolation and Boltzmann transport, 5 runs (8 atoms, 20 bands): from 6 s (57 irreducible k-points) to 28 s (1,848 irreducible k-points) on 4 vCPUs (Intel Xeon), summing to 60 s.", "Together these used 7.0 vCPU-hours."]}}